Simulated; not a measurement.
{"material": "Os(0001) on Sc₂O₃(110) (bixbyite structure)", "family": "metal films on oxides and halides", "design": {"metal": "Os(0001)", "substrate": "Sc2O3(110)"}, "interface": "Os(0001) on Sc₂O₃(110) (bixbyite structure)", "metal_structure": "hcp", "model": "A clean film on a clean face, at 0 K. It is strained to a common cell with at least six of its atoms to a layer, and never to a smaller one or a multiple of that, even where the two lattices match, so it usually meets the face at many different sites. The work of adhesion is the work to part them, or twice the metal's surface energy if that is less. The contact angle follows from it by the Young–Dupré equation.", "method": "r²SCAN+rVV10 with PAW at 450 eV, in the DFT code. The learned potential PET-MAD searched for the face's reconstruction and the film's placing, and DFT relaxed the lowest that it found, with the ceramic's lower half held and the film's outer layers rigid. There is no dipole correction. Each material's crystal and surface energy, and an insulator's band edges, were calculated once beforehand, and aren't among this design's timed runs.", "check_against_measurements": {"summary": "The work of adhesion was compared with published wetting, mostly read at second hand (Harding 1970, Ogino 1973, Li 1992, Gladkikh 2015, and others). Nearly all is of liquid drops, whose works were divided by 0.78, the median ratio of the liquids' measured tensions to the calculated surface energies. On 46 pairs, changes were 0.73 J/m² off, against 0.84 for predicting none, but changes of substrate alone were no better than predicting none, and Fe, Co and Ni on silica came out about 1 J/m² too low. So the least change is supported only for a change of metal. A single contact angle, fitted to all pairs, does better, at 0.60. Pairs that reacted in the laboratory were left out, though some are allowed here, such as Ti on MgO. The angle was not scored, and the height and the barrier are unchecked. Three pairs that were found later, on Y₂O₃ and BaTiO₃, were missed by 0.4 to 0.6 J/m², and leave those figures nearly as they are. Only 16 of the listed crystals were compared, so the rest are unchecked, as are films of Sb, Bi and compounds.", "properties": {"work of adhesion": {"bar": "missed, with an error in a change of 0.73 J/m² where at most 0.45 was allowed, and 73% of signs right where 80% were needed", "least_change_taken_as_resolved": "0.8 J/m²"}}, "failed": {"a work of adhesion's change between two substrates": "an error in a change of 0.68 J/m², against a bar of 0.45 and 0.60 for predicting no change"}}, "known_limit": "The work to part is the strained film's, while the metal's surface energy is the unstrained one. The contact angle, the cap on the work of adhesion and any interface energy therefore mix the two, and may be biased where the strain changes the film's area by over 5%, as it does in this cell. The size of that bias wasn't calculated.", "work_of_adhesion_J_per_m2": 1.62, "work_to_part_J_per_m2": 1.62, "work_to_part_before_sides_relax_J_per_m2": 2.16, "work_to_part_by_PET_MAD_J_per_m2": 1.21, "contact_angle_degrees": 124, "metal_surface_energy_J_per_m2": 3.64, "ceramic_surface_energy_mean_of_both_faces_J_per_m2": 1.65, "first_layer_above_highest_ceramic_atom_angstrom": 1.83, "first_layer_to_nearest_ceramic_atom": {"Os–Sc": {"least_angstrom": 2.68, "mean_angstrom": 2.92}, "Os–O": {"least_angstrom": 2.04, "mean_angstrom": 2.64}}, "area_angstrom2": 136.2, "film_principal_strains": [0.0375, 0.0166], "angle_as_laid_between_film_shortest_in_plane_bond_and_face_shortest_repeat_degrees": 25.2, "k_mesh": [3, 2, 1], "electron_barrier_with_HSE06_edges_eV": 2.29, "ceramic_HSE06_gap_on_its_mesh_eV": 5.7, "barrier_range_over_the_middle_atoms_eV": 0.37, "barrier_definition": "The bulk's HSE06 conduction edge, lined up on the electrostatic potential at the slab's middle atoms, less the slab's r²SCAN+rVV10 Fermi level. The range is the span of those atoms' line-ups. That span is between single sites of a thin, relaxed slab, and isn't the mean's error. In 101 test designs the innermost atoms alone moved the mean by at most about 0.25 eV.", "bulk_HSE06_and_r2SCAN_edges_seconds_on_16_CPUs": 738, "structure_relaxed_by_PET_MAD": {"cell_angstrom": [[5.666, 8.012, 0.0], [-11.331, 8.012, 0.0], [0.0, 0.0, 32.022]], "elements": ["Sc", "Sc", "O", "O", "O", "O", "O", "O", "Sc", "Sc", "Sc", "Sc", "O", "O", "O", "O", "O", "O", "Sc", "Sc", "O", "O", "Sc", "Sc", "O", "O", "O", "O", "Sc", "Sc", "Sc", "Sc", "O", "O", "O", "O", "Sc", "Sc", "O", "O", "Sc", "Sc", "O", "O", "O", "O", "O", "O", "Sc", "Sc", "Sc", "Sc", "O", "O", "O", "O", "O", "O", "Sc", "Sc", "O", "O", "Sc", "Sc", "O", "O", "O", "O", "Sc", "Sc", "Sc", "Sc", "O", "O", "O", "O", "Sc", "Sc", "O", "O", "Sc", "Sc", "O", "O", "O", "O", "O", "O", "Sc", "Sc", "Sc", "Sc", "O", "O", "O", "O", "O", "O", "Sc", "Sc", "O", "O", "Sc", "Sc", "O", "O", "O", "O", "Sc", "Sc", "Sc", "Sc", "O", "O", "O", "O", "Sc", "Sc", "O", "O", "Sc", "Sc", "O", "O", "O", "O", "O", "O", "Sc", "Sc", "Sc", "Sc", "O", "O", "O", "O", "O", "O", "Sc", "Sc", "O", "O", "Sc", "Sc", "O", "O", "O", "O", "Sc", "Sc", "Sc", "Sc", "O", "O", "O", "O", "Sc", "Sc", "O", "O", "Os", "Os", "Os", "Os", "Os", "Os", "Os", "Os", "Os", "Os", "Os", "Os", "Os", "Os", "Os", "Os", "Os", "Os", "Os", "Os", "Os", "Os", "Os", "Os", "Os", "Os", "Os", "Os", "Os", "Os", "Os", "Os", "Os", "Os", "Os", "Os", "Os", "Os", "Os", "Os", "Os", "Os", "Os", "Os", "Os", "Os", "Os", "Os", "Os", "Os", "Os", "Os", "Os", "Os", "Os", "Os", "Os", "Os", "Os", "Os", "Os", "Os", "Os", "Os", "Os", "Os", "Os", "Os", "Os", "Os", "Os", "Os", "Os", "Os", "Os", "Os", "Os", "Os", "Os", "Os"], "positions_angstrom": [[1.056, 5.086, 5.617], [-1.777, 13.098, 5.617], [-5.975, 9.213, 5.5], [2.523, 9.213, 5.5], [-6.553, 14.744, 5.508], [-3.72, 6.732, 5.508], [0.433, 7.026, 5.58], [-8.065, 7.026, 5.58], [-7.3, 10.674, 5.794], [1.199, 10.674, 5.794], [-1.653, 6.725, 5.796], [-4.486, 14.737, 5.796], [-10.475, 8.684, 5.874], [-1.977, 8.684, 5.874], [-0.839, 4.728, 5.83], [-3.671, 12.741, 5.83], [2.112, 3.327, 5.669], [-0.72, 11.339, 5.669], [-4.054, 8.734, 5.96], [4.444, 8.734, 5.96], [-6.486, 11.991, 7.0], [-3.653, 3.979, 7.0], [1.596, 7.855, 7.01], [-6.903, 7.855, 7.01], [2.138, 5.746, 7.156], [-6.36, 5.746, 7.156], [-0.69, 2.316, 7.304], [-3.523, 10.328, 7.304], [-7.094, 13.99, 7.326], [-4.261, 5.977, 7.326], [1.361, 2.012, 7.245], [-1.472, 10.024, 7.245], [-7.857, 9.677, 7.42], [0.641, 9.677, 7.42], [-2.196, 6.198, 7.683], [-5.028, 14.211, 7.683], [-4.458, 12.124, 7.621], [-1.625, 4.112, 7.621], [3.655, 7.965, 7.674], [-4.843, 7.965, 7.674], [-7.31, 11.16, 8.888], [1.189, 11.16, 8.888], [-10.514, 8.743, 8.933], [-2.015, 8.743, 8.933], [0.821, 7.304, 8.915], [-7.677, 7.304, 8.915], [1.894, 3.238, 8.996], [-0.939, 11.25, 8.996], [1.614, 5.288, 9.134], [-6.884, 5.288, 9.134], [-4.035, 9.291, 9.107], [-1.202, 1.279, 9.107], [-0.41, 4.862, 9.195], [-3.242, 12.874, 9.195], [-7.555, 13.186, 9.267], [-4.722, 5.174, 9.267], [-5.269, 11.015, 9.269], [-2.437, 3.002, 9.269], [-1.206, 6.878, 9.362], [-9.705, 6.878, 9.362], [-4.995, 8.108, 10.507], [3.503, 8.108, 10.507], [-9.721, 9.876, 10.559], [-1.223, 9.876, 10.559], [-7.57, 10.054, 10.587], [0.928, 10.054, 10.587], [-5.253, 13.876, 10.77], [-2.42, 5.863, 10.77], [-7.082, 8.01, 10.808], [1.416, 8.01, 10.808], [-1.422, 4.009, 10.836], [-4.255, 12.021, 10.836], [-0.412, 2.149, 10.91], [-3.245, 10.161, 10.91], [1.897, 5.97, 11.083], [-6.601, 5.97, 11.083], [4.046, 6.153, 11.085], [-4.452, 6.153, 11.085], [-0.669, 7.912, 11.157], [-9.168, 7.912, 11.157], [-4.453, 9.161, 12.317], [-1.614, 1.141, 12.306], [-0.403, 4.99, 12.411], [-3.245, 12.994, 12.467], [1.905, 2.81, 12.429], [-0.945, 10.854, 12.423], [-5.256, 11.154, 12.505], [-2.425, 3.134, 12.479], [-1.619, 6.72, 12.544], [-4.445, 14.737, 12.573], [-7.287, 10.731, 12.577], [1.214, 10.735, 12.567], [-7.568, 12.786, 12.682], [-4.745, 4.782, 12.678], [-6.492, 8.736, 12.744], [2.018, 8.743, 12.723], [4.858, 7.279, 12.745], [-3.658, 7.295, 12.741], [1.619, 4.876, 12.835], [-6.881, 4.881, 12.849], [-9.276, 7.976, 14.021], [-0.793, 8.013, 13.95], [-1.211, 3.856, 14.025], [-4.059, 11.868, 14.084], [-3.527, 9.804, 14.088], [-0.663, 1.764, 14.053], [2.169, 6.342, 14.257], [-6.34, 6.321, 14.307], [-9.915, 10.008, 14.268], [-1.415, 10.006, 14.257], [4.243, 6.01, 14.301], [-4.247, 6.008, 14.29], [-4.996, 13.682, 14.428], [-2.178, 5.667, 14.339], [-7.832, 10.257, 14.621], [0.672, 10.246, 14.577], [-7.276, 8.16, 14.547], [1.21, 8.162, 14.511], [0.811, 4.011, 14.665], [-2.008, 12.002, 14.774], [-1.632, 7.126, 15.741], [-4.44, 15.118, 15.841], [-7.702, 12.803, 15.949], [-4.816, 4.73, 15.93], [-4.881, 11.293, 15.971], [-1.999, 3.25, 15.839], [4.737, 7.261, 15.94], [-3.755, 7.245, 15.935], [-4.042, 9.263, 16.07], [-1.233, 1.268, 16.035], [1.62, 5.293, 16.111], [-6.836, 5.296, 16.156], [-6.073, 8.889, 16.159], [2.367, 8.898, 16.208], [-10.377, 9.144, 16.142], [-1.872, 9.194, 16.129], [0.399, 7.03, 16.175], [-8.05, 6.998, 16.298], [-6.912, 10.909, 16.386], [1.641, 10.884, 16.342], [0.903, 3.968, 17.495], [-2.228, 12.281, 17.746], [-6.935, 13.99, 17.548], [-3.894, 5.8, 17.495], [-1.835, 5.953, 17.351], [-4.796, 14.099, 17.671], [-7.94, 9.83, 17.878], [0.368, 10.094, 17.832], [-1.25, 4.024, 17.618], [-4.295, 12.135, 17.75], [-6.992, 7.979, 17.728], [1.232, 8.056, 17.689], [2.356, 6.381, 17.924], [-5.868, 6.198, 17.943], [-3.644, 9.909, 18.056], [-0.874, 1.974, 17.988], [1.291, 2.055, 17.858], [-1.634, 10.341, 17.752], [-6.468, 12.093, 18.137], [-3.292, 3.876, 18.048], [0.645, 18.979, 20.197], [-2.214, 15.064, 20.217], [-4.666, 13.978, 20.071], [-1.497, 20.592, 20.097], [-1.923, 17.876, 20.069], [-4.407, 16.634, 20.221], [-6.913, 15.53, 20.178], [-3.745, 22.331, 20.064], [-4.144, 19.638, 20.143], [-6.651, 18.227, 20.091], [-9.144, 17.094, 20.215], [-6.097, 23.889, 20.174], [-6.363, 21.196, 20.195], [-8.926, 19.92, 20.075], [-11.349, 18.616, 20.049], [-8.448, 25.452, 20.091], [-8.624, 22.76, 20.176], [-11.25, 21.607, 20.055], [-2.347, 12.335, 20.026], [0.44, 16.303, 20.183], [-3.99, 12.431, 22.159], [-1.2, 16.438, 22.21], [-3.755, 15.187, 22.274], [-6.276, 13.996, 22.181], [-0.935, 19.201, 22.213], [-3.449, 18.062, 22.2], [-6.012, 16.839, 22.246], [-8.548, 15.598, 22.224], [-3.142, 20.853, 22.198], [-5.732, 19.623, 22.199], [-8.239, 18.471, 22.208], [-10.821, 17.23, 22.22], [-5.387, 22.449, 22.23], [-8.001, 21.222, 22.21], [-10.538, 20.04, 22.144], [-13.06, 18.826, 22.125], [-7.7, 24.059, 22.244], [-10.26, 22.809, 22.206], [-1.457, 13.578, 22.206], [1.375, 17.612, 22.254], [0.709, 19.097, 24.366], [-2.124, 15.091, 24.366], [-4.673, 13.889, 24.366], [-1.557, 20.7, 24.366], [-1.84, 17.895, 24.366], [-4.39, 16.694, 24.366], [-6.939, 15.492, 24.366], [-3.823, 22.302, 24.366], [-4.107, 19.498, 24.366], [-6.656, 18.296, 24.366], [-9.206, 17.094, 24.366], [-6.09, 23.905, 24.366], [-6.373, 21.1, 24.366], [-8.922, 19.898, 24.366], [-11.472, 18.697, 24.366], [-8.356, 25.507, 24.366], [-8.639, 22.703, 24.366], [-11.189, 21.501, 24.366], [-2.407, 12.287, 24.366], [0.426, 16.293, 24.366], [-4.012, 12.42, 26.522], [-1.179, 16.426, 26.522], [-3.729, 15.225, 26.522], [-6.278, 14.023, 26.522], [-0.896, 19.231, 26.522], [-3.446, 18.029, 26.522], [-5.995, 16.827, 26.522], [-8.545, 15.625, 26.522], [-3.162, 20.833, 26.522], [-5.712, 19.631, 26.522], [-8.261, 18.43, 26.522], [-10.811, 17.228, 26.522], [-5.429, 22.436, 26.522], [-7.978, 21.234, 26.522], [-10.528, 20.032, 26.522], [-13.077, 18.83, 26.522], [-7.695, 24.038, 26.522], [-10.244, 22.836, 26.522], [-1.463, 13.622, 26.522], [1.37, 17.628, 26.522]]}, "structure_relaxed_by_DFT": {"cell_angstrom": [[5.666, 8.012, 0.0], [-11.331, 8.012, 0.0], [0.0, 0.0, 32.022]], "elements": ["Sc", "Sc", "O", "O", "O", "O", "O", "O", "Sc", "Sc", "Sc", "Sc", "O", "O", "O", "O", "O", "O", "Sc", "Sc", "O", "O", "Sc", "Sc", "O", "O", "O", "O", "Sc", "Sc", "Sc", "Sc", "O", "O", "O", "O", "Sc", "Sc", "O", "O", "Sc", "Sc", "O", "O", "O", "O", "O", "O", "Sc", "Sc", "Sc", "Sc", "O", "O", "O", "O", "O", "O", "Sc", "Sc", "O", "O", "Sc", "Sc", "O", "O", "O", "O", "Sc", "Sc", "Sc", "Sc", "O", "O", "O", "O", "Sc", "Sc", "O", "O", "Sc", "Sc", "O", "O", "O", "O", "O", "O", "Sc", "Sc", "Sc", "Sc", "O", "O", "O", "O", "O", "O", "Sc", "Sc", "O", "O", "Sc", "Sc", "O", "O", "O", "O", "Sc", "Sc", "Sc", "Sc", "O", "O", "O", "O", "Sc", "Sc", "O", "O", "Sc", "Sc", "O", "O", "O", "O", "O", "O", "Sc", "Sc", "Sc", "Sc", "O", "O", "O", "O", "O", "O", "Sc", "Sc", "O", "O", "Sc", "Sc", "O", "O", "O", "O", "Sc", "Sc", "Sc", "Sc", "O", "O", "O", "O", "Sc", "Sc", "O", "O", "Os", "Os", "Os", "Os", "Os", "Os", "Os", "Os", "Os", "Os", "Os", "Os", "Os", "Os", "Os", "Os", "Os", "Os", "Os", "Os", "Os", "Os", "Os", "Os", "Os", "Os", "Os", "Os", "Os", "Os", "Os", "Os", "Os", "Os", "Os", "Os", "Os", "Os", "Os", "Os", "Os", "Os", "Os", "Os", "Os", "Os", "Os", "Os", "Os", "Os", "Os", "Os", "Os", "Os", "Os", "Os", "Os", "Os", "Os", "Os", "Os", "Os", "Os", "Os", "Os", "Os", "Os", "Os", "Os", "Os", "Os", "Os", "Os", "Os", "Os", "Os", "Os", "Os", "Os", "Os"], "positions_angstrom": [[1.056, 5.086, 5.617], [-1.777, 13.098, 5.617], [-5.975, 9.213, 5.5], [2.523, 9.213, 5.5], [-6.553, 14.744, 5.508], [-3.72, 6.732, 5.508], [0.433, 7.026, 5.58], [-8.065, 7.026, 5.58], [-7.3, 10.674, 5.794], [1.199, 10.674, 5.794], [-1.653, 6.725, 5.796], [-4.486, 14.737, 5.796], [-10.475, 8.684, 5.874], [-1.977, 8.684, 5.874], [-0.839, 4.728, 5.83], [-3.671, 12.741, 5.83], [2.112, 3.327, 5.669], [-0.72, 11.339, 5.669], [-4.054, 8.734, 5.96], [4.444, 8.734, 5.96], [-6.486, 11.991, 7.0], [-3.653, 3.979, 7.0], [1.596, 7.855, 7.01], [-6.903, 7.855, 7.01], [2.138, 5.746, 7.156], [-6.36, 5.746, 7.156], [-0.69, 2.316, 7.304], [-3.523, 10.328, 7.304], [-7.094, 13.99, 7.326], [-4.261, 5.977, 7.326], [1.361, 2.012, 7.245], [-1.472, 10.024, 7.245], [-7.857, 9.677, 7.42], [0.641, 9.677, 7.42], [-2.196, 6.198, 7.683], [-5.028, 14.211, 7.683], [-4.458, 12.124, 7.621], [-1.625, 4.112, 7.621], [3.655, 7.965, 7.674], [-4.843, 7.965, 7.674], [-7.31, 11.16, 8.888], [1.189, 11.16, 8.888], [-10.514, 8.743, 8.933], [-2.015, 8.743, 8.933], [0.821, 7.304, 8.915], [-7.677, 7.304, 8.915], [1.894, 3.238, 8.996], [-0.939, 11.25, 8.996], [1.614, 5.288, 9.134], [-6.884, 5.288, 9.134], [-4.035, 9.291, 9.107], [-1.202, 1.279, 9.107], [-0.41, 4.862, 9.195], [-3.242, 12.874, 9.195], [-7.555, 13.186, 9.267], [-4.722, 5.174, 9.267], [-5.269, 11.015, 9.269], [-2.437, 3.002, 9.269], [-1.206, 6.878, 9.362], [-9.705, 6.878, 9.362], [-4.995, 8.108, 10.507], [3.503, 8.108, 10.507], [-9.721, 9.876, 10.559], [-1.223, 9.876, 10.559], [-7.57, 10.054, 10.587], [0.928, 10.054, 10.587], [-5.253, 13.876, 10.77], [-2.42, 5.863, 10.77], [-7.082, 8.01, 10.808], [1.416, 8.01, 10.808], [-1.422, 4.009, 10.836], [-4.255, 12.021, 10.836], [-0.412, 2.149, 10.91], [-3.245, 10.161, 10.91], [1.897, 5.97, 11.083], [-6.601, 5.97, 11.083], [4.046, 6.153, 11.085], [-4.452, 6.153, 11.085], [-0.669, 7.912, 11.157], [-9.168, 7.912, 11.157], [-4.458, 9.159, 12.312], [-1.614, 1.137, 12.312], [-0.382, 4.982, 12.403], [-3.239, 12.998, 12.442], [1.899, 2.817, 12.425], [-0.943, 10.858, 12.395], [-5.261, 11.158, 12.488], [-2.422, 3.133, 12.472], [-1.618, 6.711, 12.541], [-4.448, 14.731, 12.579], [-7.288, 10.726, 12.584], [1.218, 10.734, 12.564], [-7.563, 12.78, 12.681], [-4.736, 4.777, 12.654], [-6.491, 8.732, 12.731], [2.029, 8.727, 12.71], [4.851, 7.269, 12.752], [-3.653, 7.298, 12.723], [1.629, 4.874, 12.858], [-6.875, 4.879, 12.845], [-9.28, 7.978, 13.998], [-0.779, 8.005, 13.915], [-1.197, 3.851, 14.03], [-4.04, 11.861, 14.063], [-3.508, 9.799, 14.043], [-0.652, 1.759, 14.031], [2.194, 6.315, 14.283], [-6.331, 6.322, 14.276], [-9.913, 9.997, 14.272], [-1.402, 9.999, 14.232], [4.254, 5.99, 14.326], [-4.237, 6.007, 14.284], [-4.986, 13.674, 14.415], [-2.173, 5.657, 14.299], [-7.829, 10.255, 14.607], [0.672, 10.243, 14.536], [-7.278, 8.147, 14.544], [1.222, 8.15, 14.507], [0.818, 3.995, 14.723], [-2.004, 11.993, 14.738], [-1.615, 7.125, 15.71], [-4.436, 15.109, 15.842], [-7.666, 12.769, 16.012], [-4.791, 4.733, 15.869], [-4.876, 11.289, 15.907], [-1.987, 3.239, 15.814], [4.735, 7.237, 15.946], [-3.74, 7.247, 15.895], [-4.023, 9.254, 16.029], [-1.237, 1.257, 16.031], [1.636, 5.293, 16.178], [-6.811, 5.29, 16.135], [-6.063, 8.87, 16.116], [2.371, 8.901, 16.141], [-10.382, 9.13, 16.111], [-1.852, 9.188, 16.08], [0.409, 7.028, 16.142], [-8.054, 6.986, 16.252], [-6.879, 10.868, 16.376], [1.654, 10.904, 16.295], [1.0, 3.973, 17.71], [-2.192, 12.269, 17.7], [-6.906, 13.972, 17.564], [-3.871, 5.826, 17.481], [-1.811, 5.88, 17.224], [-4.807, 14.05, 17.629], [-7.93, 9.83, 17.828], [0.388, 10.133, 17.755], [-1.276, 4.007, 17.624], [-4.226, 12.096, 17.673], [-6.976, 7.947, 17.707], [1.232, 8.084, 17.653], [2.353, 6.4, 17.855], [-5.88, 6.155, 17.843], [-3.62, 9.942, 17.935], [-0.88, 1.991, 17.924], [1.31, 1.999, 17.841], [-1.61, 10.306, 17.718], [-6.312, 11.947, 18.233], [-3.316, 3.895, 18.008], [0.46, 19.104, 20.079], [-2.318, 15.156, 20.139], [-4.738, 14.057, 20.013], [-1.645, 20.68, 20.074], [-2.015, 17.932, 20.022], [-4.522, 16.661, 20.144], [-7.016, 15.629, 20.102], [-3.86, 22.414, 20.011], [-4.271, 19.747, 20.01], [-6.748, 18.27, 20.034], [-9.232, 17.182, 20.13], [-6.238, 23.958, 20.085], [-6.466, 21.343, 20.105], [-9.005, 19.988, 20.044], [-11.42, 18.726, 20.019], [-8.564, 25.536, 20.019], [-8.712, 22.875, 20.096], [-11.332, 21.69, 19.992], [-2.402, 12.426, 19.974], [0.352, 16.396, 20.107], [-4.096, 12.494, 22.078], [-1.298, 16.509, 22.122], [-3.834, 15.292, 22.188], [-6.384, 14.086, 22.109], [-1.026, 19.294, 22.147], [-3.568, 18.146, 22.105], [-6.11, 16.909, 22.168], [-8.66, 15.706, 22.134], [-3.267, 20.932, 22.112], [-5.818, 19.714, 22.101], [-8.348, 18.538, 22.141], [-10.922, 17.315, 22.138], [-5.506, 22.543, 22.148], [-8.088, 21.318, 22.124], [-10.628, 20.141, 22.09], [-13.172, 18.916, 22.067], [-7.801, 24.149, 22.159], [-10.358, 22.905, 22.126], [-1.555, 13.682, 22.13], [1.257, 17.719, 22.147], [0.608, 19.188, 24.234], [-2.225, 15.182, 24.234], [-4.775, 13.98, 24.234], [-1.659, 20.79, 24.234], [-1.942, 17.986, 24.234], [-4.491, 16.784, 24.234], [-7.041, 15.582, 24.234], [-3.925, 22.393, 24.234], [-4.208, 19.588, 24.234], [-6.758, 18.387, 24.234], [-9.307, 17.185, 24.234], [-6.191, 23.995, 24.234], [-6.474, 21.191, 24.234], [-9.024, 19.989, 24.234], [-11.573, 18.787, 24.234], [-8.457, 25.598, 24.234], [-8.74, 22.793, 24.234], [-11.29, 21.592, 24.234], [-2.508, 12.377, 24.234], [0.324, 16.384, 24.234], [-4.114, 12.511, 26.39], [-1.281, 16.517, 26.39], [-3.83, 15.315, 26.39], [-6.38, 14.113, 26.39], [-0.998, 19.321, 26.39], [-3.547, 18.12, 26.39], [-6.097, 16.918, 26.39], [-8.646, 15.716, 26.39], [-3.264, 20.924, 26.39], [-5.813, 19.722, 26.39], [-8.363, 18.52, 26.39], [-10.912, 17.318, 26.39], [-5.53, 22.526, 26.39], [-8.079, 21.324, 26.39], [-10.629, 20.123, 26.39], [-13.178, 18.921, 26.39], [-7.796, 24.129, 26.39], [-10.346, 22.927, 26.39], [-1.564, 13.713, 26.39], [1.269, 17.719, 26.39]]}, "run_times": ["search of a film's placings with PET-MAD (240 atoms): 222 s on 16 vCPUs (AMD EPYC).", "r²SCAN+rVV10 relaxation of a slab (240 atoms): 1,241 s on 60 vCPUs (AMD EPYC).", "r²SCAN+rVV10 relaxation of a slab, 4 runs (80 to 160 atoms): 54 to 1,321 s each on 16 vCPUs (AMD EPYC, Intel Xeon).", "r²SCAN+rVV10 levels of a slab (240 atoms): 161 s on 60 vCPUs (AMD EPYC)."]}